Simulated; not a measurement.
{"formula": "CuPdO3", "space_group": "Cmmm", "property": "band gap", "method": {"name": "HSE06, without phonons or spin–orbit coupling", "program": "dft", "known_error": "In our tests on nine magnetic oxides of copper, HSE06's gap was always wider than the measured one, by 1.4 eV on average."}, "notes": ["Whether the gap is direct is judged in the zone of the magnetic cell, which is twice as large as the crystal's primitive cell and folds its bands.", "The remaining notes are on the crystal's structure and ground state.", "Without a U, r²SCAN can turn an insulating oxide or halide with moments into a metal.", "r²SCAN can give a metal moments that are too large, or that the real one lacks, and can choose the wrong order."], "values": {"band_gap_eV": 1.29, "gap_type": "indirect", "least_direct_gap_eV": 1.41, "sizes_of_the_largest_moments_within_atomic_spheres_μB": {"Cu": 0.77}}, "structure": {"cell": {"a": 7.037, "b": 9.808, "c": 3.065}, "sites": [["Cu", "2a", 0, 0, 0], ["Cu", "2b", 0.5, 0, 0], ["Pd", "4f", 0.25, 0.25, 0.5], ["O", "4j", 0, 0.1405, 0.5], ["O", "8p", 0.1943, 0.3727, 0]], "relaxed_in": "r²SCAN", "starting_structure": "a calculated one from the Alexandria database"}, "ground_state": {"method": "r²SCAN", "program": "dft", "energy_above_hull_meV_per_atom": 0, "band_gap_eV": 0.0, "magnetic_order": "antiferromagnetic"}, "notes_on_the_results": {"notes": ["The structure was relaxed as a metal's, since r²SCAN leaves it no gap."]}, "run_times": {"this_property": ["HSE06 single point with band energies, 2 runs (20 atoms, 75 k-points, spin-polarised): 74 s (bands at 4 k-points) and 81 s (bands at 7 k-points) on 16 vCPUs (AMD EPYC)."]}}